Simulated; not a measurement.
{"formula": "C12H8MnN10", "space_group": "P-1", "property": "magnetic ground state among collinear orders", "method": {"name": "r²SCAN+rVV10", "program": "dft", "known_error": "On insulators without a U in our tests, it told rightly whether a magnet has a net moment or is an antiferromagnet in 124 of 135, missed measured ordered moments by 0.4 μB on average, and gave an order to 9 of 22 that really have none. Its competing phases and elements may have used any of our builds. Put on one zero, their energies agreed within 0.13 meV per atom in nine of ten, but about one magnetic run in fifty ended in another state."}, "notes": ["The moments are spins alone, and a site's is that within a sphere whose radius is about 0.4 of its atom's shortest bond.", "Without a U, the gap in r²SCAN+rVV10 of a compound with moments on an open d shell can be several times too narrow."], "caution": "Some of these results are doubtful; see the notes after them.", "values": {"magnetic_order": "antiferromagnetic", "kind_of_order_is_decided_in_this_method": true, "net_moment_μB_per_formula_unit": 0.0, "site_moments_μB": {"Mn": [4.18, -4.18]}, "list_of_orders": [{"order": "the ground state's order (spins opposed in none of the Mn–Mn pairs at 6.26 Å, all at 7.24 Å and none at 8.35 Å)", "energy_meV_per_magnetic_atom": -3.2}, {"order": "spins opposed in none of the Mn–Mn pairs at 6.26 Å, all at 7.24 Å and all at 8.35 Å", "energy_meV_per_magnetic_atom": -3.1}, {"order": "spins opposed in all of the Mn–Mn pairs at 6.26 Å, all at 7.24 Å and none at 8.35 Å", "energy_meV_per_magnetic_atom": -3.1}, {"order": "spins opposed in all of the Mn–Mn pairs at 6.26 Å, all at 7.24 Å and all at 8.35 Å", "energy_meV_per_magnetic_atom": -3.1}, {"order": "parallel spins", "energy_meV_per_magnetic_atom": 0}]}, "structure": {"cell": {"a": 6.256, "b": 7.236, "c": 8.351, "alpha": 86.47, "beta": 68.04, "gamma": 88.79}, "sites": [["Mn", "1a", 0, 0, 0], ["C", "2i", 0.0839, 0.7362, 0.5376], ["C", "2i", 0.1158, 0.2818, 0.4974], ["C", "2i", 0.2373, 0.8937, 0.2628], ["C", "2i", 0.2685, 0.826, 0.4123], ["C", "2i", 0.3015, 0.3707, 0.9254], ["C", "2i", 0.3462, 0.6806, 0.85], ["N", "2i", 0.0406, 0.8742, 0.2389], ["N", "2i", 0.1377, 0.2152, 0.642], ["N", "2i", 0.2169, 0.2329, 1.0017], ["N", "2i", 0.3022, 0.8391, 0.8501], ["N", "2i", 0.415, 0.5115, 0.8333], ["H", "2i", 0.0892, 0.6818, 0.6597], ["H", "2i", 0.2656, 0.3543, 0.4057], ["H", "2i", 0.3725, 0.9685, 0.1591], ["H", "2i", 0.4329, 0.8446, 0.4252]], "relaxed_in": "r²SCAN+rVV10", "starting_structure": "a measured one from the Crystallography Open Database"}, "ground_state": {"method": "r²SCAN+rVV10", "program": "dft", "energy_above_hull_meV_per_atom": 323}, "notes_on_the_results": {"notes": ["By their coarse meshes of k-points, the list's energies can be several meV off.", "The crystal's relaxation moved far from the starting structure.", "Its volume ends 10% smaller and its cell's c ends 8% shorter than in the measured structure from which it began. The calculation leaves out thermal and zero-point expansion.", "Spins are parallel out to 6.26 Å, and opposed in all of the Mn–Mn pairs at 7.24 Å and in none at 8.35 Å. The spins form alternating (010) layers, 7.2 Å apart. With its spins parallel, the net moment is 5.00 μB per formula unit, which counts the spin outside the spheres too.", "This is the lowest state found from 12 collinear starts. The list's distances and energies, per Mn, are from rougher runs with fewer k-points, on the structure relaxed from parallel spins. With the full k-points, and relaxed only where that promised a gain, this state lies 3.2 meV per Mn below parallel spins. Relaxing this order promised next to no gain, so its structure is the one to which the parallel start relaxed. The list leaves out further states, from −0.1 up.", "Other spin states of Mn were relaxed from the one that is given, of a net 5 μB per Mn, with any net moment held. They kept its symmetry, so another distortion could lower them. The state of 3 μB lies 705 meV per Mn higher. Holding a net 1 μB per Mn in place of 5 costs 1.7 eV with no atom moved, so that wasn't relaxed."]}}